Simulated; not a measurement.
{"formula": "ScTiSbO6", "space_group": "P-31c", "property": "point defect", "of": {"defect": "Sc vacancy"}, "method": {"name": "r²SCAN supercell at one k-point, searched from several starting structures in PBEsol, corrected for its size, and set against HSE06's band edges", "program": "VASP 6.6.1, with our DFT code for the band edges and the permittivity, our DFT code for the search for higher spins, and pydefect 0.10.1 for the correction"}, "notes": ["Charges from +3 to −3 were calculated, in a supercell of 72 atoms whose images lie 10.2 Å apart. There, at one mean-value k-point, away from Γ, VASP relaxed 40 defect structures with PBEsol, and then, with r²SCAN, the best at each charge that the defect held. A relaxation stops, often at its first step in the second functional, once it is predicted to gain under 4 meV more in the first or 8 meV in the second, and that gain is counted. One that runs out of steps may have up to 50 meV left. The size correction (after Kumagai and Oba) uses a static permittivity of 27 to 28 by axis.", "At a charge of −1 or above, the vacancy's holes can bond the anions around it in many ways. So further starting structures brought those anions together, or moved one towards the empty site. The most promising new structures, if any, were also relaxed in r²SCAN, and count where it finds them clearly lower. A still lower one isn't ruled out.", "The remaining notes are on the crystal's structure and ground state.", "In a wide-gap oxide of Ti, V, Nb, Ta, Mo or W, the gap in r²SCAN is typically 0 to 15% below the measured edge of absorption, by our tests."], "caution": "Some of these results are doubtful; see the notes after them.", "values": {"host_band_gap_eV": 4.44, "stable_charges": null, "transition_levels": [{"charges": "+3/+2", "above_valence_band_eV": null, "below_conduction_band_eV": null}, {"charges": "+2/+1", "above_valence_band_eV": null, "below_conduction_band_eV": null}, {"charges": "+1/-3", "above_valence_band_eV": 1.24, "below_conduction_band_eV": 3.2}], "formation_energy_with_fermi_level_at_valence_band_top_eV": {"+3": null, "+2": null, "+1": null, "0": null, "-3": 9.85}, "formation_energy_with_fermi_level_in_mid_gap_eV": 3.2, "growth_for_these_energies": {"favours_the_defect": "most", "chemical_potentials_from_elements_at_0_K_eV": {"Sc": -8.64}, "in_equilibrium_with": ["the phases into which the crystal would decompose, in its place", "O₂ gas at 1000 K and 1 bar", "solid ScSbO₄ from OQMD", "solid SbO₂ from the Materials Project"]}, "opposite_growth": {"chemical_potentials_from_elements_at_0_K_eV": {"Sc": -6.47}, "in_equilibrium_with": ["the phases into which the crystal would decompose, in its place", "solid ScSbO₄ from OQMD", "solid Sb₂O₃ from the Materials Project", "solid Sc₁₁Sb₃O₂₄ (structure by analogy)"], "adds_to_formation_energy_eV": 2.16}, "unpaired_electrons": {"+3": null, "+2": null, "+1": null, "-3": 0}}, "structure": {"cell": {"a": 5.103, "c": 9.12}, "sites": [["Sc", "2b", 0, 0, 0], ["Ti", "2c", "1/3", "2/3", 0.25], ["Sb", "2d", "2/3", "1/3", 0.25], ["O", "12i", 0.0025, 0.3497, 0.1334]], "relaxed_in": "r²SCAN", "starting_structure": "a calculated one from the Alexandria database"}, "ground_state": {"method": "r²SCAN", "program": "our DFT code", "energy_above_hull_meV_per_atom": 58, "magnetic_order": "none"}, "notes_on_the_results": {"notes": ["Aligned by the mean electrostatic potential, HSE06's valence-band top lies 0.73 eV below r²SCAN's, and its conduction-band bottom 0.53 eV above r²SCAN's, whose gap is 3.17 eV with the supercell's settings. These values leave out spin–orbit coupling, which hardly changes the ground state's gap. Unless it is said below, a deep level stays put while those edges move, so its depth changes by that edge's shift.", "At a charge of −3, its 6 nearest O (at first 2.15 Å away) move about 0.15 Å outwards. At a charge of +1, with two unpaired electrons and 86% of the atoms' spin on two O, one O atom nearby moves 2.2 Å, into the empty site, and then has 1 O at 1.25 Å. At a charge of +2, with one unpaired electron and 85% of the atoms' spin on three O, one O atom nearby moves 2.2 Å, into the empty site, and then has 2 O at 1.35 to 1.38 Å. At a charge of +3, with two unpaired electrons and 73% of the atoms' spin on three O, one O atom nearby moves 2.8 Å, into the empty site, and then has 2 O at 1.34 to 1.41 Å.", "These energies put the crystal 58 meV per atom above its competing phases of other formulas, so it is taken as level with them, which narrows the chemical potentials' range or fixes them.", "Where a closed shell's last filled and first empty orbitals lay close in energy and were at least partly localised, our DFT code relaxed it in r²SCAN both without spin and as a triplet. For the charge of +3, where they lay 0.43 eV apart, the triplet was then relaxed in VASP too, and there it lies 0.13 eV lower than the closed shell, and so takes its place. So the spin at +3 is unsure in r²SCAN. No state with opposed spins and no net moment was sought.", "This method gives each carrier all of its band edge's move from r²SCAN to HSE06, or none of it, though a carrier may really take a part. Carriers that several atoms near the defect share are given none, which may leave the calculated state too low at a charge of +3, +2 and +1. So the energy at a charge of +3 turns on that, and isn't settled. That leaves the list of stable charges and the level (+3/+2) unsettled.", "With the Fermi level at the valence-band top, Ti on Sc's site and a distant vacancy of Ti together seem to cost less, so there this vacancy may turn into such a pair.", "O₂ is taken as no richer than at 1000 K and 1 bar, and all else is at 0 K. With the Fermi level near enough to the conduction-band bottom its energy is below zero, so it would form until it had pushed the Fermi level back. No growth is in equilibrium with so unstable a crystal. Its own atoms' chemical potentials are on average 0.06 eV higher than those that are used, and one element's may be many times that, which would shift the formation energies, but not the levels.", "By this method, the last hole at a charge of +3 is bound hardly more deeply, if at all, than one that traps itself in the perfect crystal, which gains 0.67 eV with its self-interaction avoided. So it may belong or pass to the host, and that charge may not be stable. Each charge's spin was chosen at a k-point that splits degenerate levels, and in PBEsol unless another came close there or a triplet was run as above, so a higher one may be the true one. Only the nearest neighbours are listed, so longer bonds may be left out. In such a compound of Ti, HSE06's gap may be too wide as well as too narrow, and the levels' depths err with it. The edges' error also passes into the formation energies of charged states, and of those with a shallow or localised carrier.", "Separate calculations, on this crystal or similar ones, suggest that, at a charge of +3, +2, +1, 0 or −1, the vacancy may have a lower structure than this search found. So the values that this is estimated to change most aren't given, and others may be off by some tenths of an eV. The other values and notes are for the structures that were found, which may persist behind a barrier that wasn't calculated.", "At one or more charges, the potentials at the distant atoms, on which the correction for the supercell's size is aligned, disagree among themselves. So that correction is unusually uncertain there, and the values that it's likeliest to spoil aren't given."], "on_the_method": {"known_error": "This sort of defect wasn't checked systematically, but donors' levels deeper than 0.1 eV were 0.4 eV from measured ones on average, and anion vacancies' 0.6 eV; formation energies were 0.5 eV off for Schottky and Frenkel pairs, nearly all in halides, and a like calculation of neutral oxygen vacancies was 0.8 eV off."}}, "run_times": {"this_property": ["Our DFT code, r²SCAN single point (18 atoms, 48 k-points): 11 s on 4 vCPUs (Intel Xeon).", "Our DFT code, HSE06 single point with band energies (18 atoms, 32 k-points, bands at 1 k-point): 31 s on 16 vCPUs (Intel Xeon).", "Our DFT code, r²SCAN single point with band energies (18 atoms, 144 k-points, bands at 4 k-points): 23 s on 4 vCPUs (Intel Xeon).", "Our DFT code, r²SCAN DFPT Γ-point phonons, permittivity and Born charges with their ground state (18 atoms, 48 k-points, further k-points of its own for the field's response): 26 s on 16 vCPUs (AMD EPYC).", "pydefect, finite-size charge corrections, 54 runs: 1 to 4 s each on 4 vCPUs, summing to 1.9 min.", "Our DFT code, r²SCAN relaxation of a supercell's atoms, to compare its spins, 2 runs (71 atoms, 1 k-point): 3.3 min (4 steps) and 13 min (spin-polarised, 8 steps) on 4 vCPUs (Intel Xeon).", "Its runs, timed or not, include those on the perfect crystal, and any on an element, but not those behind its hull of competing phases."]}}